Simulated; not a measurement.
{"material": "amorphous Ga₀.₇Al₀.₃O₀.₉₁N₀.₃₉ on 4H-SiC", "family": "amorphous insulators on GaN and silicon carbide", "design": {"channel": "4H-SiC", "host": "Ga", "guest": "Al", "share": 0.3, "nitrogen": 0.3}, "what": "one periodic stack of amorphous Ga₀.₇Al₀.₃O₀.₉₁N₀.₃₉ and 4H-SiC(0001), with two interfaces", "formula": "Al16Ga38C120H24N24O57Si120", "method": "Quenched from the melt with the learned potential PET-MAD, and partly relaxed in r²SCAN with the channel's inner planes held. The barriers use this stack's line-up, HSE06 edges for the channel, and dielectric-dependent PBE0 edges for the vibrating glass. The channel is two mirrored halves, whose backs are capped with hydrogen and face each other across a gap.", "check_against_measurements": {"summary": "Barriers for holes were compared with 18 photoemission values from three groups, mostly of simple oxides on GaN. A change of insulator within one group's values was 0.63 eV off, against 1.03 eV for predicting no change, but among the metal oxides alone it was hardly better than predicting no change. Barriers for electrons failed the same check (1.6 eV off, no better than no change), and oxynitrides, the interface's own dipole and the other properties are unchecked.", "properties": {"barrier for holes": {"bar": "missed, with an error in a change of 0.63 eV, where 0.5 was allowed and predicting no change gives 1.03", "least_change_taken_as_resolved": "0.65 eV"}}, "failed": {"barrier for electrons": "an error in a change of 1.63 eV, against a bar of 0.50 and 1.60 for predicting no change"}}, "known_limit": "Against 12 measured cases on GaN and SiC, ten of this method's conduction edges were within about 0.8 eV, as often high as low. MgO's was about 3 eV too low, and that of an oxide of Al and Ti 1.5 eV too high. So a change in the barrier for electrons between insulators was no better than predicting none.", "caveats": ["By our own rule, a cell is partly crystallised if its cations' strongest Bragg peak is over half a perfect crystal's. Glassy ones have 0.15 to 0.4 of it, and some lie between.", "The hybrid's gaps of these glasses can miss those of real films by about 2 eV either way. Silica's is 9.9 eV against a measured 8.9 (Afanas'ev and Stesmans, 2000), and MgO's barriers on GaN are 2.3 eV for holes and 0.1 for electrons, against a measured 1.2 and 2.8 (Supardan and colleagues, 2019)."], "quench_ps": 14.1, "partly_crystallised": false, "strongest_bragg_peak_of_the_cations": 0.222, "barriers_ev": {"electrons": -0.454, "holes": 1.347}, "r2scan_gap_at_one_k_point_ev": 1.692, "largest_force_left_ev_angstrom": 0.05, "structure_from_learned_potential": {"lattice_angstrom": [[9.228, 5.328, 0.0], [-9.228, 5.328, 0.0], [0.0, 0.0, 47.036]], "sites_fractional": [["Si", 0.0002, 0.5039, 0.5822], ["Si", 0.1633, 0.8371, 0.5847], ["Si", 0.0006, 0.0034, 0.5806], ["Si", 0.1717, 0.3416, 0.5819], ["Si", 0.3422, 0.6744, 0.582], ["Si", 0.3384, 0.1719, 0.5834], ["Si", 0.4979, 0.502, 0.5843], ["Si", 0.67, 0.8405, 0.5812], ["Si", 0.5, 0.0019, 0.5832], ["Si", 0.6722, 0.3441, 0.586], ["Si", 0.8337, 0.6715, 0.5832], ["Si", 0.8428, 0.1737, 0.5828], ["C", 0.17, 0.6723, 0.5709], ["C", 0.3331, 0.0022, 0.5702], ["C", 0.171, 0.1723, 0.5699], ["C", 0.3369, 0.5057, 0.5686], ["C", 0.5038, 0.8402, 0.5683], ["C", 0.5041, 0.3386, 0.5705], ["C", 0.6661, 0.6694, 0.5703], ["C", 0.8353, 0.0058, 0.5679], ["C", 0.6702, 0.1726, 0.5723], ["C", 0.8346, 0.5055, 0.5697], ["C", 0.0, 0.8352, 0.569], ["C", 0.0035, 0.3393, 0.5686], ["Si", 0.1672, 0.6678, 0.5297], ["Si", 0.3328, 1.0, 0.5296], ["Si", 0.1678, 0.1678, 0.5293], ["Si", 0.3341, 0.5009, 0.5289], ["Si", 0.5005, 0.8346, 0.5286], ["Si", 0.501, 0.3344, 0.5299], ["Si", 0.6662, 0.6666, 0.5295], ["Si", 0.8334, 0.0011, 0.5285], ["Si", 0.6671, 0.168, 0.5302], ["Si", 0.8329, 0.5006, 0.5294], ["Si", 0.0, 0.8329, 0.5291], ["Si", 0.0004, 0.3342, 0.5288], ["C", 0.1667, 0.5, 0.5158], ["C", 0.3333, 0.8333, 0.5158], ["C", 0.1667, 1.0, 0.5158], ["C", 0.3333, 0.3333, 0.5158], ["C", 0.5, 0.6667, 0.5158], ["C", 0.5, 0.1667, 0.5158], ["C", 0.6667, 0.5, 0.5158], ["C", 0.8333, 0.8333, 0.5158], ["C", 0.6667, 1.0, 0.5158], ["C", 0.8333, 0.3333, 0.5158], ["C", 0.0, 0.6667, 0.5158], ["C", 0.0, 0.1667, 0.5158], ["Si", 0.1667, 0.5, 0.4756], ["Si", 0.3333, 0.8333, 0.4756], ["Si", 0.1667, 1.0, 0.4756], ["Si", 0.3333, 0.3333, 0.4756], ["Si", 0.5, 0.6667, 0.4756], ["Si", 0.5, 0.1667, 0.4756], ["Si", 0.6667, 0.5, 0.4756], ["Si", 0.8333, 0.8333, 0.4756], ["Si", 0.6667, 1.0, 0.4756], ["Si", 0.8333, 0.3333, 0.4756], ["Si", 0.0, 0.6667, 0.4756], ["Si", 0.0, 0.1667, 0.4756], ["C", 0.1667, 0.6667, 0.4622], ["C", 0.3333, 0.0, 0.4622], ["C", 0.1667, 0.1667, 0.4622], ["C", 0.3333, 0.5, 0.4622], ["C", 0.5, 0.8333, 0.4622], ["C", 0.5, 0.3333, 0.4622], ["C", 0.6667, 0.6667, 0.4622], ["C", 0.8333, 0.0, 0.4622], ["C", 0.6667, 0.1667, 0.4622], ["C", 0.8333, 0.5, 0.4622], ["C", 0.0, 0.8333, 0.4622], ["C", 0.0, 0.3333, 0.4622], ["Si", 0.1667, 0.6667, 0.422], ["Si", 0.3333, 0.0, 0.422], ["Si", 0.1667, 0.1667, 0.422], ["Si", 0.3333, 0.5, 0.422], ["Si", 0.5, 0.8333, 0.422], ["Si", 0.5, 0.3333, 0.422], ["Si", 0.6667, 0.6667, 0.422], ["Si", 0.8333, 0.0, 0.422], ["Si", 0.6667, 0.1667, 0.422], ["Si", 0.8333, 0.5, 0.422], ["Si", 0.0, 0.8333, 0.422], ["Si", 0.0, 0.3333, 0.422], ["C", 1.0, 0.5, 0.4088], ["C", 0.1667, 0.8333, 0.4088], ["C", 0.0, 0.0, 0.4088], ["C", 0.1667, 0.3333, 0.4088], ["C", 0.3333, 0.6667, 0.4088], ["C", 0.3333, 0.1667, 0.4088], ["C", 0.5, 0.5, 0.4088], ["C", 0.6667, 0.8333, 0.4088], ["C", 0.5, 1.0, 0.4088], ["C", 0.6667, 0.3333, 0.4088], ["C", 0.8333, 0.6667, 0.4088], ["C", 0.8333, 0.1667, 0.4088], ["Si", 1.0, 0.5, 0.3685], ["Si", 0.1667, 0.8333, 0.3685], ["Si", 0.0, 0.0, 0.3685], ["Si", 0.1667, 0.3333, 0.3685], ["Si", 0.3333, 0.6667, 0.3685], ["Si", 0.3333, 0.1667, 0.3685], ["Si", 0.5, 0.5, 0.3685], ["Si", 0.6667, 0.8333, 0.3685], ["Si", 0.5, 1.0, 0.3685], ["Si", 0.6667, 0.3333, 0.3685], ["Si", 0.8333, 0.6667, 0.3685], ["Si", 0.8333, 0.1667, 0.3685], ["C", 0.1667, 0.6667, 0.3551], ["C", 0.3333, 0.0, 0.3551], ["C", 0.1667, 0.1667, 0.3551], ["C", 0.3333, 0.5, 0.3551], ["C", 0.5, 0.8333, 0.3551], ["C", 0.5, 0.3333, 0.3551], ["C", 0.6667, 0.6667, 0.3551], ["C", 0.8333, 0.0, 0.3551], ["C", 0.6667, 0.1667, 0.3551], ["C", 0.8333, 0.5, 0.3551], ["C", 0.0, 0.8333, 0.3551], ["C", 0.0, 0.3333, 0.3551], ["H", 0.1667, 0.6667, 0.3323], ["H", 0.3333, 0.0, 0.3323], ["H", 0.1667, 0.1667, 0.3323], ["H", 0.3333, 0.5, 0.3323], ["H", 0.5, 0.8333, 0.3323], ["H", 0.5, 0.3333, 0.3323], ["H", 0.6667, 0.6667, 0.3323], ["H", 0.8333, 0.0, 0.3323], ["H", 0.6667, 0.1667, 0.3323], ["H", 0.8333, 0.5, 0.3323], ["H", 0.0, 0.8333, 0.3323], ["H", 0.0, 0.3333, 0.3323], ["Si", 0.9991, 0.5007, 0.0001], ["Si", 0.167, 0.8346, 0.0011], ["Si", 0.9996, 0.9994, 0.001], ["Si", 0.1657, 0.3292, 0.9998], ["Si", 0.3317, 0.669, 0.0004], ["Si", 0.3352, 0.1669, 0.0031], ["Si", 0.4946, 0.5004, 0.9984], ["Si", 0.6648, 0.8341, 0.9998], ["Si", 0.5038, 0.007, 0.9978], ["Si", 0.6661, 0.3378, 0.9991], ["Si", 0.8283, 0.6646, 0.0002], ["Si", 0.833, 0.1685, 0.0008], ["C", 0.1643, 0.6676, 0.0136], ["C", 0.335, 0.9991, 0.0138], ["C", 0.1657, 0.1652, 0.0145], ["C", 0.3301, 0.4988, 0.0129], ["C", 0.5003, 0.8379, 0.0127], ["C", 0.5014, 0.337, 0.0133], ["C", 0.6633, 0.6658, 0.0129], ["C", 0.8336, 0.0014, 0.0136], ["C", 0.668, 0.1718, 0.0127], ["C", 0.8317, 0.5008, 0.0132], ["C", 0.9972, 0.8313, 0.0131], ["C", 0.0011, 0.334, 0.0129], ["Si", 0.1663, 0.6669, 0.0536], ["Si", 0.3341, 0.9992, 0.0538], ["Si", 0.1662, 0.1666, 0.0541], ["Si", 0.333, 0.4996, 0.0532], ["Si", 0.5002, 0.8346, 0.053], ["Si", 0.5011, 0.3348, 0.0535], ["Si", 0.6657, 0.6663, 0.0532], ["Si", 0.8333, 0.0002, 0.0536], ["Si", 0.6665, 0.1675, 0.0532], ["Si", 0.8327, 0.4999, 0.0535], ["Si", 0.9992, 0.8327, 0.0537], ["Si", 0.0005, 0.3335, 0.0534], ["C", 0.1667, 0.5, 0.0668], ["C", 0.3333, 0.8333, 0.0668], ["C", 0.1667, 1.0, 0.0668], ["C", 0.3333, 0.3333, 0.0668], ["C", 0.5, 0.6667, 0.0668], ["C", 0.5, 0.1667, 0.0668], ["C", 0.6667, 0.5, 0.0668], ["C", 0.8333, 0.8333, 0.0668], ["C", 0.6667, 1.0, 0.0668], ["C", 0.8333, 0.3333, 0.0668], ["C", 0.0, 0.6667, 0.0668], ["C", 0.0, 0.1667, 0.0668], ["Si", 0.1667, 0.5, 0.1071], ["Si", 0.3333, 0.8333, 0.1071], ["Si", 0.1667, 1.0, 0.1071], ["Si", 0.3333, 0.3333, 0.1071], ["Si", 0.5, 0.6667, 0.1071], ["Si", 0.5, 0.1667, 0.1071], ["Si", 0.6667, 0.5, 0.1071], ["Si", 0.8333, 0.8333, 0.1071], ["Si", 0.6667, 1.0, 0.1071], ["Si", 0.8333, 0.3333, 0.1071], ["Si", 0.0, 0.6667, 0.1071], ["Si", 0.0, 0.1667, 0.1071], ["C", 0.1667, 0.6667, 0.1205], ["C", 0.3333, 0.0, 0.1205], ["C", 0.1667, 0.1667, 0.1205], ["C", 0.3333, 0.5, 0.1205], ["C", 0.5, 0.8333, 0.1205], ["C", 0.5, 0.3333, 0.1205], ["C", 0.6667, 0.6667, 0.1205], ["C", 0.8333, 0.0, 0.1205], ["C", 0.6667, 0.1667, 0.1205], ["C", 0.8333, 0.5, 0.1205], ["C", 0.0, 0.8333, 0.1205], ["C", 0.0, 0.3333, 0.1205], ["Si", 0.1667, 0.6667, 0.1606], ["Si", 0.3333, 0.0, 0.1606], ["Si", 0.1667, 0.1667, 0.1606], ["Si", 0.3333, 0.5, 0.1606], ["Si", 0.5, 0.8333, 0.1606], ["Si", 0.5, 0.3333, 0.1606], ["Si", 0.6667, 0.6667, 0.1606], ["Si", 0.8333, 0.0, 0.1606], ["Si", 0.6667, 0.1667, 0.1606], ["Si", 0.8333, 0.5, 0.1606], ["Si", 0.0, 0.8333, 0.1606], ["Si", 0.0, 0.3333, 0.1606], ["C", 1.0, 0.5, 0.1739], ["C", 0.1667, 0.8333, 0.1739], ["C", 0.0, 0.0, 0.1739], ["C", 0.1667, 0.3333, 0.1739], ["C", 0.3333, 0.6667, 0.1739], ["C", 0.3333, 0.1667, 0.1739], ["C", 0.5, 0.5, 0.1739], ["C", 0.6667, 0.8333, 0.1739], ["C", 0.5, 1.0, 0.1739], ["C", 0.6667, 0.3333, 0.1739], ["C", 0.8333, 0.6667, 0.1739], ["C", 0.8333, 0.1667, 0.1739], ["Si", 1.0, 0.5, 0.2141], ["Si", 0.1667, 0.8333, 0.2141], ["Si", 0.0, 0.0, 0.2141], ["Si", 0.1667, 0.3333, 0.2141], ["Si", 0.3333, 0.6667, 0.2141], ["Si", 0.3333, 0.1667, 0.2141], ["Si", 0.5, 0.5, 0.2141], ["Si", 0.6667, 0.8333, 0.2141], ["Si", 0.5, 1.0, 0.2141], ["Si", 0.6667, 0.3333, 0.2141], ["Si", 0.8333, 0.6667, 0.2141], ["Si", 0.8333, 0.1667, 0.2141], ["C", 0.1667, 0.6667, 0.2275], ["C", 0.3333, 0.0, 0.2275], ["C", 0.1667, 0.1667, 0.2275], ["C", 0.3333, 0.5, 0.2275], ["C", 0.5, 0.8333, 0.2275], ["C", 0.5, 0.3333, 0.2275], ["C", 0.6667, 0.6667, 0.2275], ["C", 0.8333, 0.0, 0.2275], ["C", 0.6667, 0.1667, 0.2275], ["C", 0.8333, 0.5, 0.2275], ["C", 0.0, 0.8333, 0.2275], ["C", 0.0, 0.3333, 0.2275], ["H", 0.1667, 0.6667, 0.2503], ["H", 0.3333, 0.0, 0.2503], ["H", 0.1667, 0.1667, 0.2503], ["H", 0.3333, 0.5, 0.2503], ["H", 0.5, 0.8333, 0.2503], ["H", 0.5, 0.3333, 0.2503], ["H", 0.6667, 0.6667, 0.2503], ["H", 0.8333, 0.0, 0.2503], ["H", 0.6667, 0.1667, 0.2503], ["H", 0.8333, 0.5, 0.2503], ["H", 0.0, 0.8333, 0.2503], ["H", 0.0, 0.3333, 0.2503], ["O", 0.567, 0.2828, 0.7911], ["O", 0.1234, 0.7249, 0.7346], ["O", 0.9805, 0.7036, 0.8463], ["N", 0.8676, 0.7884, 0.7219], ["Ga", 0.9503, 0.6797, 0.7096], ["N", 0.1534, 0.8423, 0.6223], ["Al", 0.2508, 0.3837, 0.8401], ["O", 0.1376, 0.2438, 0.7177], ["N", 0.272, 0.9644, 0.8605], ["O", 0.7886, 0.7582, 0.7797], ["N", 0.8344, 0.1437, 0.858], ["Ga", 0.2133, 0.0746, 0.8377], ["O", 0.6814, 0.3662, 0.6207], ["O", 0.5069, 0.7745, 0.8202], ["O", 0.9883, 0.4961, 0.9659], ["O", 0.9743, 0.1128, 0.7733], ["O", 0.6941, 0.1784, 0.7594], ["O", 0.4625, 0.7089, 0.9152], ["Ga", 0.8534, 0.9184, 0.6998], ["Ga", 0.7858, 0.1611, 0.6813], ["O", 0.3688, 0.1137, 0.6661], ["Ga", 0.3872, 0.5065, 0.76], ["O", 0.2768, 0.3006, 0.7654], ["O", 0.1775, 0.3633, 0.6166], ["N", 0.9126, 0.9394, 0.6638], ["N", 0.9052, 0.442, 0.7998], ["O", 0.6676, 0.3495, 0.9628], ["N", 0.6632, 0.538, 0.834], ["O", 0.0871, 0.0248, 0.8068], ["Ga", 0.0198, 0.4128, 0.9359], ["Al", 0.3458, 0.5347, 0.64], ["O", 0.6851, 0.124, 0.8142], ["Ga", 0.5142, 0.5597, 0.6866], ["N", 0.8077, 0.0591, 0.7156], ["Ga", 0.3653, 0.5527, 0.9429], ["Al", 0.1482, 0.2151, 0.7946], ["O", 0.3203, 0.8351, 0.6617], ["Al", 0.4342, 0.9897, 0.8828], ["O", 0.0863, 0.0652, 0.87], ["O", 0.6778, 0.8449, 0.9655], ["Ga", 0.1474, 0.5651, 0.7393], ["Al", 0.5616, 0.1188, 0.7871], ["O", 0.2356, 0.0797, 0.9219], ["O", 0.2189, 0.0218, 0.7385], ["Ga", 0.6792, 0.978, 0.8361], ["O", 0.3767, 0.6882, 0.6165], ["Ga", 0.2749, 0.6845, 0.9072], ["N", 0.9629, 0.6548, 0.6683], ["Ga", 0.6443, 0.5036, 0.943], ["N", 0.8133, 0.984, 0.9109], ["Ga", 0.6322, 0.8461, 0.9008], ["N", 0.489, 0.5002, 0.9618], ["Al", 0.2829, 0.9051, 0.7458], ["O", 0.5096, 0.5397, 0.7905], ["Ga", 0.8445, 0.5343, 0.8302], ["O", 0.8353, 0.677, 0.6186], ["Ga", 0.1701, 0.3795, 0.6876], ["Ga", 0.5039, 0.381, 0.811], ["O", 0.1646, 0.8465, 0.9655], ["O", 0.6916, 0.0103, 0.6564], ["Ga", 0.169, 0.7615, 0.8465], ["N", 0.4891, 0.7067, 0.6685], ["Ga", 0.7759, 0.5261, 0.6468], ["O", 0.7877, 0.9008, 0.8208], ["Al", 0.838, 0.0033, 0.6359], ["O", 0.4805, 0.9793, 0.6186], ["Ga", 0.4293, 0.309, 0.651], ["Al", 0.271, 0.2008, 0.7335], ["O", 0.0015, 0.7926, 0.9101], ["O", 0.628, 0.7416, 0.8689], ["O", 0.2735, 0.6925, 0.8678], ["Ga", 0.1399, 0.9488, 0.8918], ["Ga", 0.3324, 0.9927, 0.9448], ["O", 0.3273, 0.1595, 0.9686], ["Ga", 0.9893, 0.8199, 0.947], ["O", 0.5277, 0.5739, 0.7304], ["O", 0.8262, 0.662, 0.9641], ["N", 0.2661, 0.5835, 0.7714], ["N", 0.3353, 0.4015, 0.6691], ["Al", 0.1072, 0.5033, 0.7993], ["O", 0.6754, 0.8623, 0.616], ["Al", 0.9101, 0.9411, 0.7915], ["Ga", 0.7652, 0.2434, 0.8822], ["Ga", 0.8161, 0.3863, 0.7625], ["O", 0.5798, 0.1461, 0.8999], ["O", 0.1623, 0.3036, 0.9644], ["O", 0.8271, 0.1629, 0.9651], ["Ga", 0.6064, 0.5575, 0.8711], ["O", 0.2461, 0.5644, 0.708], ["Ga", 0.6472, 0.3775, 0.7075], ["Al", 0.531, 0.8518, 0.6399], ["O", 0.1755, 0.5274, 0.6537], ["Al", 0.8698, 0.2804, 0.8263], ["O", 0.9903, 0.4909, 0.6172], ["O", 0.3241, 0.6661, 0.9666], ["Al", 0.0275, 0.3623, 0.6348], ["N", 0.31, 0.2668, 0.8251], ["O", 0.642, 0.5022, 0.9048], ["O", 0.8239, 0.3781, 0.8535], ["Ga", 0.9214, 0.0639, 0.8784], ["O", 0.9773, 0.2854, 0.67], ["N", 0.5092, 0.0343, 0.9614], ["Ga", 0.6345, 0.0581, 0.728], ["O", 0.1997, 0.6792, 0.815], ["N", 0.6162, 0.4588, 0.6729], ["O", 0.9836, 0.3789, 0.7449], ["Al", 0.3339, 0.9893, 0.6377], ["Al", 0.1826, 0.1565, 0.9505], ["O", 0.4745, 0.4916, 0.6191], ["O", 0.5367, 0.9118, 0.8687], ["Ga", 0.6581, 0.6967, 0.8115], ["Ga", 0.6677, 0.1883, 0.9418], ["O", 0.3902, 0.5203, 0.8586], ["Ga", 0.4448, 0.096, 0.6989], ["O", 0.3214, 0.8803, 0.9119], ["N", 0.7829, 0.5033, 0.7357], ["N", 0.0041, 0.9984, 0.9631], ["Ga", 0.8341, 0.0, 0.9494], ["O", 0.9796, 0.9919, 0.6146], ["O", 0.8379, 0.3048, 0.9191], ["N", 0.3962, 0.9447, 0.7793], ["O", 0.3508, 0.1643, 0.6184], ["N", 0.0919, 0.3409, 0.8184], ["Ga", 0.3682, 0.77, 0.792], ["Ga", 0.3808, 0.7602, 0.6926], ["Ga", 0.7273, 0.6496, 0.745], ["Ga", 0.9829, 0.84, 0.6425], ["N", 0.4298, 0.9244, 0.7184], ["O", 0.4454, 0.2567, 0.7188], ["N", 0.1944, 0.4906, 0.9184], ["Ga", 0.1317, 0.6773, 0.6479], ["Al", 0.4445, 0.7094, 0.8563], ["O", 0.8811, 0.1833, 0.6176], ["Ga", 0.9653, 0.1933, 0.7384], ["N", 0.6562, 0.2069, 0.699]]}, "structure_after_r2scan": {"lattice_angstrom": [[9.228, 5.328, 0.0], [-9.228, 5.328, 0.0], [0.0, 0.0, 47.036]], "sites_fractional": [["Si", 0.9989, 0.5, 0.5821], ["Si", 0.1619, 0.8331, 0.5843], ["Si", 0.9991, 0.9999, 0.5805], ["Si", 0.1701, 0.338, 0.5815], ["Si", 0.3409, 0.6705, 0.5818], ["Si", 0.3377, 0.1684, 0.5833], ["Si", 0.4963, 0.4984, 0.584], ["Si", 0.6685, 0.8368, 0.5808], ["Si", 0.499, 0.9983, 0.583], ["Si", 0.671, 0.3403, 0.5855], ["Si", 0.8323, 0.668, 0.5829], ["Si", 0.841, 0.1697, 0.5826], ["C", 0.1689, 0.6687, 0.5708], ["C", 0.3323, 0.9991, 0.57], ["C", 0.1699, 0.169, 0.5699], ["C", 0.3353, 0.5023, 0.5684], ["C", 0.5025, 0.8369, 0.5681], ["C", 0.5029, 0.3353, 0.5703], ["C", 0.665, 0.6662, 0.5701], ["C", 0.8343, 0.0027, 0.5678], ["C", 0.669, 0.1692, 0.5721], ["C", 0.8342, 0.5027, 0.5695], ["C", 0.9991, 0.8324, 0.5689], ["C", 0.002, 0.3358, 0.5684], ["Si", 0.167, 0.6672, 0.5297], ["Si", 0.3327, 0.9995, 0.5296], ["Si", 0.1678, 0.1673, 0.5293], ["Si", 0.3339, 0.5004, 0.5289], ["Si", 0.5003, 0.8341, 0.5286], ["Si", 0.5008, 0.3339, 0.5299], ["Si", 0.666, 0.6659, 0.5295], ["Si", 0.8332, 0.0007, 0.5285], ["Si", 0.667, 0.1673, 0.5302], ["Si", 0.8329, 0.5003, 0.5294], ["Si", 0.9999, 0.8325, 0.5291], ["Si", 0.0002, 0.3336, 0.5288], ["C", 0.1667, 0.5, 0.5158], ["C", 0.3333, 0.8333, 0.5158], ["C", 0.1667, 1.0, 0.5158], ["C", 0.3333, 0.3333, 0.5158], ["C", 0.5, 0.6667, 0.5158], ["C", 0.5, 0.1667, 0.5158], ["C", 0.6667, 0.5, 0.5158], ["C", 0.8333, 0.8333, 0.5158], ["C", 0.6667, 1.0, 0.5158], ["C", 0.8333, 0.3333, 0.5158], ["C", 0.0, 0.6667, 0.5158], ["C", 0.0, 0.1667, 0.5158], ["Si", 0.1667, 0.5, 0.4756], ["Si", 0.3333, 0.8333, 0.4756], ["Si", 0.1667, 1.0, 0.4756], ["Si", 0.3333, 0.3333, 0.4756], ["Si", 0.5, 0.6667, 0.4756], ["Si", 0.5, 0.1667, 0.4756], ["Si", 0.6667, 0.5, 0.4756], ["Si", 0.8333, 0.8333, 0.4756], ["Si", 0.6667, 1.0, 0.4756], ["Si", 0.8333, 0.3333, 0.4756], ["Si", 0.0, 0.6667, 0.4756], ["Si", 0.0, 0.1667, 0.4756], ["C", 0.1667, 0.6667, 0.4622], ["C", 0.3333, 0.0, 0.4622], ["C", 0.1667, 0.1667, 0.4622], ["C", 0.3333, 0.5, 0.4622], ["C", 0.5, 0.8333, 0.4622], ["C", 0.5, 0.3333, 0.4622], ["C", 0.6667, 0.6667, 0.4622], ["C", 0.8333, 0.0, 0.4622], ["C", 0.6667, 0.1667, 0.4622], ["C", 0.8333, 0.5, 0.4622], ["C", 0.0, 0.8333, 0.4622], ["C", 0.0, 0.3333, 0.4622], ["Si", 0.1667, 0.6667, 0.422], ["Si", 0.3333, 0.0, 0.422], ["Si", 0.1667, 0.1667, 0.422], ["Si", 0.3333, 0.5, 0.422], ["Si", 0.5, 0.8333, 0.422], ["Si", 0.5, 0.3333, 0.422], ["Si", 0.6667, 0.6667, 0.422], ["Si", 0.8333, 0.0, 0.422], ["Si", 0.6667, 0.1667, 0.422], ["Si", 0.8333, 0.5, 0.422], ["Si", 0.0, 0.8333, 0.422], ["Si", 0.0, 0.3333, 0.422], ["C", 1.0, 0.5, 0.4088], ["C", 0.1667, 0.8333, 0.4088], ["C", 0.0, 0.0, 0.4088], ["C", 0.1667, 0.3333, 0.4088], ["C", 0.3333, 0.6667, 0.4088], ["C", 0.3333, 0.1667, 0.4088], ["C", 0.5, 0.5, 0.4088], ["C", 0.6667, 0.8333, 0.4088], ["C", 0.5, 1.0, 0.4088], ["C", 0.6667, 0.3333, 0.4088], ["C", 0.8333, 0.6667, 0.4088], ["C", 0.8333, 0.1667, 0.4088], ["Si", 1.0, 0.5, 0.3685], ["Si", 0.1667, 0.8333, 0.3685], ["Si", 0.0, 0.0, 0.3685], ["Si", 0.1667, 0.3333, 0.3685], ["Si", 0.3333, 0.6667, 0.3685], ["Si", 0.3333, 0.1667, 0.3685], ["Si", 0.5, 0.5, 0.3685], ["Si", 0.6667, 0.8333, 0.3685], ["Si", 0.5, 1.0, 0.3685], ["Si", 0.6667, 0.3333, 0.3685], ["Si", 0.8333, 0.6667, 0.3685], ["Si", 0.8333, 0.1667, 0.3685], ["C", 0.1667, 0.6667, 0.3551], ["C", 0.3333, 0.0, 0.3551], ["C", 0.1667, 0.1667, 0.3551], ["C", 0.3333, 0.5, 0.3551], ["C", 0.5, 0.8333, 0.3551], ["C", 0.5, 0.3333, 0.3551], ["C", 0.6667, 0.6667, 0.3551], ["C", 0.8333, 0.0, 0.3551], ["C", 0.6667, 0.1667, 0.3551], ["C", 0.8333, 0.5, 0.3551], ["C", 0.0, 0.8333, 0.3551], ["C", 0.0, 0.3333, 0.3551], ["H", 0.1667, 0.6667, 0.3323], ["H", 0.3333, 0.0, 0.3323], ["H", 0.1667, 0.1667, 0.3323], ["H", 0.3333, 0.5, 0.3323], ["H", 0.5, 0.8333, 0.3323], ["H", 0.5, 0.3333, 0.3323], ["H", 0.6667, 0.6667, 0.3323], ["H", 0.8333, 0.0, 0.3323], ["H", 0.6667, 0.1667, 0.3323], ["H", 0.8333, 0.5, 0.3323], ["H", 0.0, 0.8333, 0.3323], ["H", 0.0, 0.3333, 0.3323], ["Si", 0.9979, 0.4976, 0.9998], ["Si", 0.1658, 0.8315, 0.001], ["Si", 0.9985, 0.9964, 0.0009], ["Si", 0.1649, 0.3261, 0.9997], ["Si", 0.3304, 0.6656, 0.0], ["Si", 0.3344, 0.1643, 0.0026], ["Si", 0.4941, 0.4977, 0.9984], ["Si", 0.6634, 0.8307, 0.9997], ["Si", 0.5022, 0.0032, 0.9977], ["Si", 0.6654, 0.3346, 0.9991], ["Si", 0.8273, 0.6615, 0.0003], ["Si", 0.8322, 0.1654, 0.0005], ["C", 0.1637, 0.6649, 0.0134], ["C", 0.3338, 0.9967, 0.0137], ["C", 0.1652, 0.1626, 0.0143], ["C", 0.3291, 0.4963, 0.0128], ["C", 0.4989, 0.8342, 0.0126], ["C", 0.5004, 0.334, 0.0132], ["C", 0.6627, 0.6634, 0.013], ["C", 0.8325, 0.9987, 0.0134], ["C", 0.6672, 0.1685, 0.0125], ["C", 0.8313, 0.4983, 0.0131], ["C", 0.9964, 0.8287, 0.0131], ["C", 0.0002, 0.3312, 0.0127], ["Si", 0.1661, 0.6664, 0.0535], ["Si", 0.3339, 0.9987, 0.0537], ["Si", 0.166, 0.1661, 0.054], ["Si", 0.3327, 0.4991, 0.0531], ["Si", 0.4998, 0.8339, 0.0529], ["Si", 0.5008, 0.3342, 0.0534], ["Si", 0.6655, 0.6657, 0.0532], ["Si", 0.8332, 0.9998, 0.0536], ["Si", 0.6665, 0.167, 0.0531], ["Si", 0.8326, 0.4995, 0.0534], ["Si", 0.999, 0.8322, 0.0536], ["Si", 0.0004, 0.3331, 0.0533], ["C", 0.1667, 0.5, 0.0668], ["C", 0.3333, 0.8333, 0.0668], ["C", 0.1667, 1.0, 0.0668], ["C", 0.3333, 0.3333, 0.0668], ["C", 0.5, 0.6667, 0.0668], ["C", 0.5, 0.1667, 0.0668], ["C", 0.6667, 0.5, 0.0668], ["C", 0.8333, 0.8333, 0.0668], ["C", 0.6667, 1.0, 0.0668], ["C", 0.8333, 0.3333, 0.0668], ["C", 0.0, 0.6667, 0.0668], ["C", 0.0, 0.1667, 0.0668], ["Si", 0.1667, 0.5, 0.1071], ["Si", 0.3333, 0.8333, 0.1071], ["Si", 0.1667, 1.0, 0.1071], ["Si", 0.3333, 0.3333, 0.1071], ["Si", 0.5, 0.6667, 0.1071], ["Si", 0.5, 0.1667, 0.1071], ["Si", 0.6667, 0.5, 0.1071], ["Si", 0.8333, 0.8333, 0.1071], ["Si", 0.6667, 1.0, 0.1071], ["Si", 0.8333, 0.3333, 0.1071], ["Si", 0.0, 0.6667, 0.1071], ["Si", 0.0, 0.1667, 0.1071], ["C", 0.1667, 0.6667, 0.1205], ["C", 0.3333, 0.0, 0.1205], ["C", 0.1667, 0.1667, 0.1205], ["C", 0.3333, 0.5, 0.1205], ["C", 0.5, 0.8333, 0.1205], ["C", 0.5, 0.3333, 0.1205], ["C", 0.6667, 0.6667, 0.1205], ["C", 0.8333, 0.0, 0.1205], ["C", 0.6667, 0.1667, 0.1205], ["C", 0.8333, 0.5, 0.1205], ["C", 0.0, 0.8333, 0.1205], ["C", 0.0, 0.3333, 0.1205], ["Si", 0.1667, 0.6667, 0.1606], ["Si", 0.3333, 0.0, 0.1606], ["Si", 0.1667, 0.1667, 0.1606], ["Si", 0.3333, 0.5, 0.1606], ["Si", 0.5, 0.8333, 0.1606], ["Si", 0.5, 0.3333, 0.1606], ["Si", 0.6667, 0.6667, 0.1606], ["Si", 0.8333, 0.0, 0.1606], ["Si", 0.6667, 0.1667, 0.1606], ["Si", 0.8333, 0.5, 0.1606], ["Si", 0.0, 0.8333, 0.1606], ["Si", 0.0, 0.3333, 0.1606], ["C", 1.0, 0.5, 0.1739], ["C", 0.1667, 0.8333, 0.1739], ["C", 0.0, 0.0, 0.1739], ["C", 0.1667, 0.3333, 0.1739], ["C", 0.3333, 0.6667, 0.1739], ["C", 0.3333, 0.1667, 0.1739], ["C", 0.5, 0.5, 0.1739], ["C", 0.6667, 0.8333, 0.1739], ["C", 0.5, 1.0, 0.1739], ["C", 0.6667, 0.3333, 0.1739], ["C", 0.8333, 0.6667, 0.1739], ["C", 0.8333, 0.1667, 0.1739], ["Si", 1.0, 0.5, 0.2141], ["Si", 0.1667, 0.8333, 0.2141], ["Si", 0.0, 0.0, 0.2141], ["Si", 0.1667, 0.3333, 0.2141], ["Si", 0.3333, 0.6667, 0.2141], ["Si", 0.3333, 0.1667, 0.2141], ["Si", 0.5, 0.5, 0.2141], ["Si", 0.6667, 0.8333, 0.2141], ["Si", 0.5, 1.0, 0.2141], ["Si", 0.6667, 0.3333, 0.2141], ["Si", 0.8333, 0.6667, 0.2141], ["Si", 0.8333, 0.1667, 0.2141], ["C", 0.1667, 0.6667, 0.2275], ["C", 0.3333, 0.0, 0.2275], ["C", 0.1667, 0.1667, 0.2275], ["C", 0.3333, 0.5, 0.2275], ["C", 0.5, 0.8333, 0.2275], ["C", 0.5, 0.3333, 0.2275], ["C", 0.6667, 0.6667, 0.2275], ["C", 0.8333, 0.0, 0.2275], ["C", 0.6667, 0.1667, 0.2275], ["C", 0.8333, 0.5, 0.2275], ["C", 0.0, 0.8333, 0.2275], ["C", 0.0, 0.3333, 0.2275], ["H", 0.1667, 0.6667, 0.2503], ["H", 0.3333, 0.0, 0.2503], ["H", 0.1667, 0.1667, 0.2503], ["H", 0.3333, 0.5, 0.2503], ["H", 0.5, 0.8333, 0.2503], ["H", 0.5, 0.3333, 0.2503], ["H", 0.6667, 0.6667, 0.2503], ["H", 0.8333, 0.0, 0.2503], ["H", 0.6667, 0.1667, 0.2503], ["H", 0.8333, 0.5, 0.2503], ["H", 0.0, 0.8333, 0.2503], ["H", 0.0, 0.3333, 0.2503], ["O", 0.5569, 0.2609, 0.7915], ["O", 0.1171, 0.7054, 0.7343], ["O", 0.9718, 0.6821, 0.846], ["N", 0.8579, 0.7681, 0.7208], ["Ga", 0.9443, 0.662, 0.7091], ["N", 0.151, 0.8344, 0.622], ["Al", 0.2408, 0.3619, 0.8402], ["O", 0.131, 0.2236, 0.7169], ["N", 0.2641, 0.9452, 0.8601], ["O", 0.782, 0.7376, 0.7794], ["N", 0.8266, 0.1234, 0.8577], ["Ga", 0.2049, 0.055, 0.8374], ["O", 0.6809, 0.3606, 0.6201], ["O", 0.498, 0.7526, 0.8205], ["O", 0.9848, 0.4899, 0.9656], ["O", 0.9684, 0.0916, 0.7726], ["O", 0.6851, 0.1604, 0.759], ["O", 0.4541, 0.6957, 0.9147], ["Ga", 0.8487, 0.9031, 0.6995], ["Ga", 0.7822, 0.1475, 0.6814], ["O", 0.3616, 0.0986, 0.6661], ["Ga", 0.3807, 0.4865, 0.76], ["O", 0.2685, 0.2803, 0.7649], ["O", 0.1751, 0.359, 0.6163], ["N", 0.9093, 0.9299, 0.6634], ["N", 0.8979, 0.4212, 0.7993], ["O", 0.6665, 0.3447, 0.9628], ["N", 0.6558, 0.5182, 0.8338], ["O", 0.0791, 0.0032, 0.8065], ["Ga", 0.0129, 0.3998, 0.9364], ["Al", 0.3422, 0.5248, 0.6393], ["O", 0.6786, 0.102, 0.8136], ["Ga", 0.5091, 0.5451, 0.6862], ["N", 0.8016, 0.0425, 0.7152], ["Ga", 0.3608, 0.5435, 0.9432], ["Al", 0.141, 0.194, 0.7942], ["O", 0.3205, 0.8236, 0.6609], ["Al", 0.4274, 0.9729, 0.8826], ["O", 0.081, 0.0502, 0.8697], ["O", 0.6753, 0.8396, 0.9654], ["Ga", 0.1412, 0.5457, 0.739], ["Al", 0.5544, 0.0988, 0.7871], ["O", 0.2309, 0.07, 0.9216], ["O", 0.2164, 0.003, 0.737], ["Ga", 0.6705, 0.9567, 0.836], ["O", 0.3751, 0.6812, 0.6162], ["Ga", 0.2659, 0.6712, 0.9078], ["N", 0.9586, 0.644, 0.6677], ["Ga", 0.6427, 0.4971, 0.9435], ["N", 0.8072, 0.9699, 0.9109], ["Ga", 0.626, 0.8311, 0.9009], ["N", 0.4874, 0.4951, 0.9618], ["Al", 0.2776, 0.8845, 0.7452], ["O", 0.5019, 0.5189, 0.7905], ["Ga", 0.8365, 0.5119, 0.8299], ["O", 0.8335, 0.6709, 0.6184], ["Ga", 0.1658, 0.3635, 0.6874], ["Ga", 0.4955, 0.361, 0.8113], ["O", 0.1622, 0.8412, 0.9653], ["O", 0.688, 0.9995, 0.6562], ["Ga", 0.1604, 0.7408, 0.8467], ["N", 0.4864, 0.6932, 0.6678], ["Ga", 0.7722, 0.5172, 0.6464], ["O", 0.7796, 0.8807, 0.8204], ["Al", 0.8347, 0.9948, 0.6356], ["O", 0.478, 0.972, 0.6182], ["Ga", 0.424, 0.2945, 0.6512], ["Al", 0.2647, 0.1822, 0.733], ["O", 0.9942, 0.7831, 0.9103], ["O", 0.6212, 0.7235, 0.8692], ["O", 0.2656, 0.6747, 0.8683], ["Ga", 0.1367, 0.9356, 0.8918], ["Ga", 0.3299, 0.9857, 0.9447], ["O", 0.3253, 0.1548, 0.9681], ["Ga", 0.9868, 0.8143, 0.9472], ["O", 0.5216, 0.5578, 0.7304], ["O", 0.8239, 0.6572, 0.9641], ["N", 0.258, 0.5623, 0.7713], ["N", 0.33, 0.3887, 0.6682], ["Al", 0.0999, 0.4828, 0.7994], ["O", 0.673, 0.8565, 0.6156], ["Al", 0.9026, 0.9204, 0.7912], ["Ga", 0.759, 0.2247, 0.8819], ["Ga", 0.8106, 0.3671, 0.7619], ["O", 0.5732, 0.1302, 0.8989], ["O", 0.1605, 0.2971, 0.9644], ["O", 0.8262, 0.1577, 0.9648], ["Ga", 0.6039, 0.5419, 0.8712], ["O", 0.2411, 0.5475, 0.7076], ["Ga", 0.6411, 0.3607, 0.7068], ["Al", 0.5268, 0.8417, 0.6396], ["O", 0.173, 0.5193, 0.6535], ["Al", 0.8621, 0.2585, 0.8258], ["O", 0.9897, 0.4855, 0.617], ["O", 0.3223, 0.6611, 0.9661], ["Al", 0.0247, 0.3552, 0.6348], ["N", 0.3009, 0.2467, 0.8245], ["O", 0.6332, 0.4862, 0.9053], ["O", 0.8164, 0.3567, 0.8528], ["Ga", 0.9145, 0.0448, 0.8782], ["O", 0.9732, 0.2767, 0.67], ["N", 0.5067, 0.0298, 0.9612], ["Ga", 0.6281, 0.0413, 0.7275], ["O", 0.1914, 0.6588, 0.8151], ["N", 0.6113, 0.4445, 0.6724], ["O", 0.9767, 0.3593, 0.7438], ["Al", 0.3312, 0.9784, 0.6374], ["Al", 0.18, 0.1496, 0.9502], ["O", 0.4715, 0.4858, 0.6186], ["O", 0.5288, 0.8934, 0.8685], ["Ga", 0.6513, 0.6758, 0.8113], ["Ga", 0.6649, 0.1823, 0.942], ["O", 0.3815, 0.4997, 0.8584], ["Ga", 0.4364, 0.078, 0.6989], ["O", 0.3141, 0.8682, 0.912], ["N", 0.7781, 0.485, 0.735], ["N", 0.0017, 0.9929, 0.9628], ["Ga", 0.8312, 0.9933, 0.9492], ["O", 0.9765, 0.9847, 0.6144], ["O", 0.8325, 0.2931, 0.9186], ["N", 0.391, 0.923, 0.7786], ["O", 0.3508, 0.1574, 0.6182], ["N", 0.0827, 0.3183, 0.8179], ["Ga", 0.3606, 0.7488, 0.7923], ["Ga", 0.3755, 0.7436, 0.6919], ["Ga", 0.7215, 0.6301, 0.7445], ["Ga", 0.9809, 0.8326, 0.6421], ["N", 0.4239, 0.9068, 0.7178], ["O", 0.4387, 0.2415, 0.7181], ["N", 0.1876, 0.4777, 0.9188], ["Ga", 0.1278, 0.6674, 0.6471], ["Al", 0.4358, 0.6885, 0.8568], ["O", 0.8792, 0.1769, 0.6174], ["Ga", 0.96, 0.1743, 0.738], ["N", 0.6479, 0.189, 0.6985]]}, "definitions": "The barrier for holes is the channel's valence edge less the insulator's, and that for electrons is the insulator's conduction edge less the channel's. By our own rule, the glass's valence edge passes over one filled level for every 20 anions, which in oxides usually puts it 0.2 to 0.7 eV under the highest, and with nitrogen can put it further. Its conduction edge passes over up to as many empty levels that are spread over fewer than ten atoms.", "run_times": ["r²SCAN and HSE06 on the channel's crystal (8 atoms): 8 s on 16 vCPUs (Intel Xeon).", "melt, quench and vibrations of the glass with PET-MAD, 6 runs (129 atoms): 3,050 to 4,004 s each on 4 vCPUs (AMD EPYC).", "r²SCAN relaxation of the glass in the DFT code, 6 runs (129 atoms): 147 to 541 s each on 16 vCPUs (AMD EPYC, Intel Xeon).", "levels of the glass in the DFT code, once with HSE06 and twice with dielectric-dependent PBE0, 6 runs (129 atoms): 323 to 1,130 s each on 16 vCPUs (AMD EPYC, Intel Xeon).", "melt and quench of the insulator on the channel with PET-MAD, 10 runs (303 atoms): 1,289 to 2,778 s each on 16 vCPUs (AMD EPYC).", "r²SCAN relaxation of the stack in the DFT code, 10 runs (399 atoms): 209 to 586 s each on 16 vCPUs (Intel Xeon)."]}